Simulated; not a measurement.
{"formula": "Cu3V2F12·12H2O", "space_group": "P-1", "property": "a calculation that gave no result", "of": {"calculation": "magnetocrystalline anisotropy", "settings": {"functional": "r2SCAN", "self-consistent": false}}, "method": {"name": "magnetocrystalline anisotropy, for the crystal as relaxed in r²SCAN+U (U = 1 eV on V)", "program": "dft"}, "notes": ["The remaining notes are on the crystal's structure and ground state.", "r²SCAN+U can choose the wrong magnetic order, or give one to a crystal that really has none."], "caution": "The crystal's structure or ground state is in some doubt; see the notes after the results.", "structure": {"cell": {"a": 7.455, "b": 7.535, "c": 8.069, "alpha": 88.41, "beta": 90, "gamma": 86.58}, "sites": [["Cu", "1a", 0, 0, 0], ["Cu", "1e", 0.5, 0.5, 0], ["Cu", "1f", 0.5, 0, 0.5], ["V", "1d", 0.5, 0, 0], ["V", "1g", 0, 0.5, 0.5], ["O", "2i", 0.0105, 0.7586, 0.9083], ["O", "2i", 0.096, 0.923, 0.2155], ["O", "2i", 0.2546, 0.0194, 0.5805], ["O", "2i", 0.262, 0.466, 0.8989], ["O", "2i", 0.4037, 0.4252, 0.216], ["O", "2i", 0.4669, 0.7492, 0.4508], ["H", "2i", -0.0047, 0.7593, 0.787], ["H", "2i", 0.1027, 0.794, 0.2401], ["H", "2i", 0.1118, 0.674, 0.9336], ["H", "2i", 0.1706, 0.1043, 0.5207], ["H", "2i", 0.2181, 0.9646, 0.2273], ["H", "2i", 0.221, 0.3484, 0.9265], ["H", "2i", 0.2514, 0.0493, 0.6986], ["H", "2i", 0.2658, 0.4741, 0.7756], ["H", "2i", 0.2864, 0.4841, 0.2416], ["H", "2i", 0.3781, 0.6838, 0.5123], ["H", "2i", 0.392, 0.2953, 0.223], ["H", "2i", 0.4266, 0.333, 0.5569], ["F", "2i", 0.0477, 0.2654, 0.4188], ["F", "2i", 0.0848, 0.5892, 0.2896], ["F", "2i", 0.2542, 0.4947, 0.5835], ["F", "2i", 0.2786, 0.0953, 0.8948], ["F", "2i", 0.3958, 0.7787, 0.0301], ["F", "2i", 0.4011, 0.0776, 0.2217]], "relaxed_in": "r²SCAN+U (U = 1 eV on V)", "starting_structure": "a measured one from the Crystallography Open Database"}, "ground_state": {"method": "r²SCAN+U", "program": "dft", "energy_above_hull_meV_per_atom": 0, "magnetic_order": "ferrimagnetic", "kind_of_order_is_decided_in_this_method": false}, "notes_on_the_results": {"notes": ["The anisotropy is not settled, since the spins' response to spin–orbit coupling comes out unstable. An unstable response may be the method's fault, or the calculated collinear order may be no minimum.", "The remaining notes are on the crystal's structure and ground state.", "The magnetic order is undecided, since the lowest states are too close to rank with confidence.", "The crystal has moments on Cu, which has no U, and in our tests on such compounds the gap in r²SCAN+U was typically a third of HSE06's."]}, "run_times": {"this_calculation": ["r²SCAN single point with force-theorem magnetic anisotropy, stopped by an error, 3 runs (53 atoms, 36 k-points, spin-polarised): 2.0 to 7.6 min each on 16 vCPUs (AMD EPYC), summing to 14 min."]}}